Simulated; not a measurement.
{"formula": "Rb4AmO4", "space_group": "C2/m", "property": "Bader charges", "method": {"name": "r²SCAN, with Bader's analysis of the density", "program": "our DFT code", "known_error": "In our tests on over 100 crystals, our DFT code's and VASP's mean charges of an element differed by 0.01 e in the median, and by about 0.3 e at most, in perchlorates, where our DFT code's match a calculation with all the electrons."}, "notes": ["A Bader charge is not an oxidation state: in a salt it's usually smaller, and in an alloy it also counts how the atoms share the space.", "Our own script averages the atoms' charges, and gives any maximum of the density on a bond between two like atoms of a non-metal or metalloid to those atoms.", "Electrons between the atoms, as in an electride, count as an atom's unless the density has a maximum there.", "The values leave out spin–orbit coupling.", "The remaining notes are on the crystal's structure and ground state.", "Nearly all the compounds of Am from which the hull is built are copies of like elements' compounds, so a missing competing phase is likelier than usual.", "A partly filled 5f shell has several states in r²SCAN, and a calculation can end in one that is up to 0.1 eV per atom above the lowest, with another gap and another ranking of the magnetic orders. In our tests against measurement, r²SCAN bound trivalent americium too weakly, by about 0.8 eV for each Am atom, and tetravalent by 0.4. So it can make americium divalent where it really isn't.", "r²SCAN can give a metal moments that are too large, or that the real one lacks, and can choose the wrong order."], "caution": "The crystal's structure or ground state is in some doubt; see the notes after the results.", "structure": {"cell": {"a": 13.116, "b": 3.715, "c": 9.395, "beta": 121.31}, "sites": [["Rb", "4i", 0.206, 0, 0.8166], ["Rb", "4i", 0.3874, 0, 0.6021], ["Am", "2a", 0, 0, 0], ["O", "4i", 0.1633, 0, 0.2437], ["O", "4i", 0.4313, 0, 0.0809]], "relaxed_in": "r²SCAN", "starting_structure": "a guess, made by putting other elements into another crystal's structure, with its cell estimated from like compounds, by learned potentials and a fit to DFT's volumes"}, "values": {"mean_charges_e": {"Rb": 0.78, "Am": 2.23, "O": -1.33}, "mean_basin_volumes_Å3": {"Rb": 27.8, "Am": 17.0, "O": 16.5}}, "ground_state": {"method": "r²SCAN", "program": "our DFT code", "energy_above_hull_meV_per_atom": 7, "magnetic_order": "ferromagnetic", "kind_of_order_is_decided_in_this_method": false}, "notes_on_the_results": {"notes": ["The remaining notes are on the crystal's structure and ground state.", "The crystal lies 7 meV per atom above another structure of this formula, one built by analogy with a form of Rb₄PuO₄, in space group C2/m too but 35% larger in volume.", "The ground state's moments on americium are the spins alone, without the orbital moments that spin–orbit coupling brings. The real moments on americium, and their order, may be quite different, or they may vanish.", "The magnetic order is undecided, since the lowest states are too close to rank with confidence.", "r²SCAN puts the filled 5f levels of americium too high and the empty ones too low, which can close a gap, and then makes its magnetic order unreliable. Such salts are usually insulators, so the real crystal may well have a gap."]}, "run_times": {"this_property": ["Our DFT code, r²SCAN single point with Bader charges (9 atoms, 640 k-points, spin-polarised): 27 s on 16 vCPUs (AMD EPYC)."]}}